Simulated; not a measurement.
{"formula": "RbNiAsCl6", "space_group": "P312", "property": "effective masses", "method": {"name": "r²SCAN+U+rVV10 without spin–orbit coupling or phonons, as the bare bands' conductivity masses, averaged over each edge's carriers at 300 K", "program": "The DFT code and BoltzTraP2 26.3.1"}, "notes": ["A carrier's mass is the harmonic mean over directions.", "The distance to the next band is the least at one k-point, among the states within 0.1 eV of the edge.", "A density-of-states mass is that of one band with both spins which would hold as many carriers.", "The moments are held in their order, which a real crystal may have lost at 300 K. Another order, even of nearly the same energy, can halve or double a heavy mass.", "These masses can depend strongly on the U, and with the same U two codes differed by a quarter in one of our tests. Real carriers in such a crystal may hop as small polarons, which are left out.", "Coordinates of k are in the reciprocal axes of the conventional cell.", "The remaining notes are on the crystal's structure and ground state.", "In our tests on five chlorides and bromides, the gap in r²SCAN with a U was up to 1.5 eV too narrow.", "r²SCAN+U+rVV10 can choose the wrong magnetic order, or give one to a crystal that really has none."], "caution": "Some of these results are doubtful; see the notes after them.", "structure": {"cell": {"a": 6.331, "c": 7.313}, "sites": [["Rb", "1a", 0, 0, 0], ["Ni", "1d", "1/3", "2/3", 0.5], ["As", "1f", "2/3", "1/3", 0.5], ["Cl", "6l", 0.0107, 0.3706, 0.6918]], "relaxed_in": "r²SCAN+U+rVV10 (U = 2.4 eV on Ni)", "starting_structure": "a calculated one from the Alexandria database"}, "values": {"electron_mass_mₑ": 23, "electron_masses_by_direction_mₑ": {"in the ab plane": 23, "along c": 24}, "electron_density_of_states_mass_mₑ": 15, "effective_density_of_conduction_states_at_300_K_per_cm3": 1.4e+21, "conduction_bottom_at": "near k = (0.62, −0.29, 0.28)", "distance_to_the_next_conduction_band_of_its_spin_eV": 0.02, "distance_to_the_conduction_bottom_of_the_other_spin_eV": 0.84, "hole_mass_mₑ": 13, "hole_masses_by_direction_mₑ": {"in the ab plane": 13, "along c": 14}, "hole_density_of_states_mass_mₑ": 11, "effective_density_of_valence_states_at_300_K_per_cm3": 9.6e+20, "valence_top_at": "near k = (0.14, 0.1, 0.5)", "distance_to_the_next_valence_band_of_its_spin_eV": 0.58, "distance_to_the_valence_top_of_the_other_spin_eV": 0.07}, "ground_state": {"method": "r²SCAN+U+rVV10", "program": "dft", "energy_above_hull_meV_per_atom": 75, "magnetic_order": "ferromagnetic", "kind_of_order_is_decided_in_this_method": false}, "notes_on_the_results": {"notes": ["HSE06 puts the conduction bottom near k = (0.5, −0.25, 0.33), so the electrons' masses may differ from these.", "The remaining notes are on the crystal's structure and ground state.", "The magnetic order is undecided, since the lowest states are too close to rank with confidence."], "on_the_method": {"known_error": "We have no test on magnets or on bands as narrow as its electrons' and holes', whose masses depend strongly on the functional and the U, and whose real carriers often hop as small polarons."}}, "run_times": {"this_property": ["r²SCAN+U+rVV10 single point with band energies, 5 runs (9 atoms, 192 k-points, spin-polarised): from 23 s (bands at 40 k-points) to 97 s (bands at 320 k-points) on 16 vCPUs (Intel Xeon), summing to 3.6 min.", "BoltzTraP2, band interpolation and Boltzmann transport (9 atoms, 4 bands, 128 irreducible k-points): 3 s on 4 vCPUs (Intel Xeon).", "Together these used 58 vCPU-minutes."]}}